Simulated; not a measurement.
{"formula": "K2CeCdS4", "space_group": "P2/m", "property": "effective masses", "method": {"name": "r²SCAN+rVV10 without spin–orbit coupling or phonons, as the bare bands' conductivity masses, averaged over each edge's carriers at 300 K", "program": "The DFT code and BoltzTraP2 26.3.1"}, "notes": ["A carrier's mass is the harmonic mean over directions.", "The distance to the next band is the least at one k-point, among the states within 0.1 eV of the edge.", "Values are capped at 50 mₑ. A heavier mass is only rough, and the interpolation's noise can make it far too light.", "Coordinates of k are in the reciprocal axes of the conventional cell.", "The remaining notes are on the crystal's structure and ground state.", "r²SCAN leaves the 4f electron of trivalent Ce at the Fermi level, which can make an insulator a metal. A partly filled 4f shell has several states in r²SCAN, and a calculation can end in one that is up to 0.1 eV per atom above the lowest."], "caution": "Some of these results are doubtful; see the notes after them.", "structure": {"cell": {"a": 6.848, "b": 4.078, "c": 7.679, "beta": 108.71}, "sites": [["K", "1a", 0, 0, 0], ["K", "1e", 0.5, 0.5, 0], ["Ce", "1f", 0, 0.5, 0.5], ["Cd", "1g", 0.5, 0, 0.5], ["S", "2m", 0.2274, 0, 0.7097], ["S", "2n", 0.264, 0.5, 0.3006]], "relaxed_in": "r²SCAN+rVV10", "starting_structure": "a calculated one from the Alexandria database"}, "values": {"electron_mass_mₑ": 37, "electron_masses_by_direction_mₑ": {"along b": 12, "at 19° from the normal to the bc plane": "over 50", "at 19° from c": "over 50"}, "electron_density_of_states_mass_mₑ": 34, "effective_density_of_conduction_states_at_300_K_per_cm3": 4.9e+21, "conduction_bottom_at": "zone-boundary point k = (0, 0, 0.5)", "distance_to_the_next_conduction_band_eV": 0.0, "hole_mass_mₑ": 1.4, "hole_masses_by_direction_mₑ": {"along b": 0.65, "at 6° from the normal to the bc plane": 2.5, "at 6° from c": 7.7}, "hole_density_of_states_mass_mₑ": 2.3, "effective_density_of_valence_states_at_300_K_per_cm3": 8.7e+19, "valence_top_at": "zone-boundary point k = (0.5, 0, 0)", "distance_to_the_next_valence_band_eV": 0.18}, "ground_state": {"method": "r²SCAN+rVV10", "program": "dft", "energy_above_hull_meV_per_atom": 26, "magnetic_order": "none"}, "notes_on_the_results": {"notes": ["The conduction band comes within 0.02 eV of its bottom at the zone-boundary point k = (0.5, 0, 0) too.", "Electrons, whose edge lies at the zone-boundary point k = (0, 0, 0.5): 12.5 mₑ along b, 770 at 19° from the normal to the bc plane and 1600 at 19° from c, with a harmonic mean of 36.7. Their band comes within 0.02 eV of that edge at the zone-boundary point k = (0.5, 0, 0), where the gap counts as direct. Their density-of-states mass, with all bands and valleys, is 33.6 mₑ. At the edge's own wavevector, the next band lies 0.12 eV higher. Among the states within 0.1 eV of the edge, that vertical distance falls to zero.", "HSE06 puts the conduction bottom at zone-boundary point k = (0.5, 0.5, 0), so the electrons' masses may differ from these.", "The gap of these bands, 1.03 eV, is well under HSE06's with spin–orbit coupling, 1.77, so their edges may be other states than the real ones, or have other shapes.", "The conduction band may be cerium's 4f, which r²SCAN misplaces.", "A check of the slopes at some points suggests that the interpolation makes the electrons about 12% too heavy.", "The remaining notes are on the crystal's structure and ground state.", "At its size, the gap in r²SCAN+rVV10 is typically 20 to 40% too narrow, by our tests, and can be under half the real one.", "Its Ce comes out tetravalent, with no moment, which is doubtful in a compound without N, O, F or Cl: in our tests Ce was trivalent in all 30 such compounds that had a gap and a measured structure, though most of their formulas ask for that. So the real crystal, if it exists, may have moments on Ce, and then a narrower gap or none, whatever the method's usual error."], "on_the_method": {"known_error": "We have no test on bands as narrow as its electrons', whose masses depend strongly on the functional, and whose real carriers often hop as small polarons."}}, "run_times": {"this_property": ["r²SCAN+rVV10 single point with band energies (8 atoms, 50 k-points, bands at 78 k-points): 18 s on 4 vCPUs (Intel Xeon).", "r²SCAN+rVV10 single point with band energies, 4 runs (8 atoms, 50 k-points): from 6 s (bands at 262 k-points) to 12 s (bands at 291 k-points) on 16 vCPUs, summing to 38 s.", "BoltzTraP2, band interpolation and Boltzmann transport (8 atoms, 10 bands, 591 irreducible k-points): 9 s on 4 vCPUs (Intel Xeon).", "Together these used 12 vCPU-minutes."]}}